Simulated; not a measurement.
{"film": "amorphous In–Zn oxide (In:Zn = 5:1)", "defect": "one added H", "method": "Plane-wave PAW DFT in VASP 6.6.1, with the potentials In_d, Ga_d_GW, Zn, O and H, at 450 eV, in a periodic amorphous cell of about 72 metal atoms, made self-consistent at the one k-point (¼, ¼, ¼). Each run begins with a rough one in PBEsol, which in a charged cell gives a BRMIX warning, as it starts from neutral atoms. Every run is a single point at a structure that r²SCAN relaxed in our DFT code, in a cell that a learned potential had quenched. A defect's structure is a minimum from a search about one site. It needn't be the lowest there, nor its charge the stable one. The cell has one defect for about 100 O, and a uniform background cancels any charge. Its O are matched to the perfect film's by the least movement, which also names any vacant site, and a distance from the defect is from the nearest of that site and its H. r²SCAN and LAK are meta-GGAs, and HSE06 is a screened hybrid. A hyperfine coupling, as ESR or ENDOR sees it, is between the cell's one unpaired electron and a nucleus, with the atoms at rest, scalar relativity and no spin–orbit coupling. It has an isotropic (Fermi contact) part and a dipolar one, and its principal values include both. The core's polarisation is included for O, and left out for the metals. The nuclear g-factors are 5.586 for ¹H, −0.758 for ¹⁷O, 1.231 for ¹¹⁵In, 1.344 for ⁶⁹Ga and 0.350 for ⁶⁷Zn, from PySCF's table. An atom's spin is that within its own sphere, so the atoms' spins add up to less than one, and H's small sphere holds only about 37% of a neutral H atom's. The spread is the share of the atoms over which the spin lies, by the participation ratio of their spins' sizes. The pattern's standard deviation is that in field of all the ESR lines together, resolved splittings included, from the couplings of all the cell's In, Ga and H, taken as those isotopes, over all directions, at a g of 2 and in a much greater field. It isn't one line's width, and where one nucleus gives most of it, ESR may see separate lines. In, Ga and Zn count as bonded to O within 2.65, 2.35 and 2.5 Å, and to H within 2.45, 2.2 and 2.25, and H to O within 1.3.", "film's_making": "The film is modelled by 7 cubic, periodic and stoichiometric cells of 174 atoms, with no surface and no hydrogen of their own. A learned potential cooled each from a melt, at 30 K/ps from 1,900 to 700 K, at no pressure. Most compositions were cooled more slowly, but those like this one then tend to crystallise. 1 more of this film's cells was dropped for beginning to crystallise. r²SCAN relaxed the cells to zero pressure, though a cube keeps a shear stress of about 1 GPa, and aged them: it put a vacancy (neutral, and +2) or a proton at each O, or a hydride beside each metal atom, relaxed, undid that and relaxed again, and kept any form that was over 0.04 eV lower with no O–O or metal–metal bond. A wider search can still find lower ones. A sputtered or ALD film isn't made so, and its structure may differ.", "known_errors": "Such a form is almost never the stable one, and many sites have none. Of about 2,100, 99% lay over the mean of the two neighbouring charges in HSE06, and a neutral H atom by 1.7 to 3.2 eV. In eight small radicals in r²SCAN, each element's largest principal values were on average within 3% of those of PySCF with all electrons. In another, whose spin lies in a p orbital of O, r²SCAN's isotropic part there was 50% too large, and HSE06's 4%. At a Zn with spin in its d shell, the core's term that is left out can exceed the isotropic coupling. In six defects' cells in r²SCAN, four k-points moved the largest isotropic coupling by at most 3%, though in three the gap closed, so a larger cell, which wasn't tried, might not hold the electron so. LAK's and HSE06's values are at r²SCAN's structure, and would differ at their own. No second code has repeated a film.", "lab_check": "Against the largest principal values at ten nuclei, of interstitial Zn in ZnSe, H in CaF₂, muonium in MgO and the radicals ZnH, GaO and InO, HSE06's median miss was 5%, with eight within 30%, which passes our bars of 15% and three quarters. r²SCAN's was 5%, and LAK's 6%. But the only Ga and In among them, in GaO and InO, were 46 and 68% too small in HSE06, 30 and 44% in r²SCAN, and 10 and 12% in LAK. We found no measured coupling of a vacancy, or in a film.", "series": "Hyperfine couplings: added H atoms in amorphous In–Zn oxide (In:Zn = 5:1)", "cell": {"name": "cell 2, site 88, from a later search", "atoms_with_no_defect": "In60 Zn12 O102", "side_Å": 13.31, "film's_density_g/cm³": 6.63}, "charge": "0", "hydrogen_is": "H on metal", "atoms_within_4_Å_of_the_defect_or_described_below,_by_their_numbers_in_this_cell,_xyz_in_Å": "H 174: 0.00 0.00 0.00; Zn 64: -0.83 0.80 -1.32; In 48: 1.23 -1.48 -1.06; O 88: -0.29 -0.70 -2.25; O 79: -0.22 2.53 -1.02; In 16: -1.04 -2.14 1.40; O 102: 2.73 -0.44 -0.16; O 130: 0.63 -2.75 0.41; O 162: -2.47 -0.63 1.39; O 75: -2.71 0.76 -0.87; In 35: 0.71 2.77 0.88; O 167: -1.03 2.04 1.99; Zn 61: 2.64 0.18 1.61; O 131: 1.52 1.55 2.47; O 113: -0.11 -1.26 3.07; In 8: -2.75 1.59 1.03; In 46: -0.42 0.74 3.51; O 134: -2.31 -2.93 -0.25; In 55: -3.70 -1.37 -0.36; O 143: 2.62 2.99 -0.07; Zn 66: -1.57 -1.15 -3.69", "about_this_form": ["This form is a minimum in r²SCAN, but not in HSE06. Relaxing it in HSE06 in our DFT code led to another structure, with a move of 2.4 Å and a formation energy about 2.8 eV lower, whose highest electron lies in the conduction band. All values here, HSE06's included, are at r²SCAN's structure.", "A wider search in r²SCAN has since found a lower form at this site and charge."], "electrons": "one fewer than O²⁻, OH⁻, H⁻ and H₂ need, as with a neutral H atom or a hole on O", "energy_over_the_mean_of_the_two_neighbouring_charges'_forms_(at_−1,_the_one_that_was_searched_as_H⁻_on_metal)_in_HSE06_in_dft,_which_is_positive_if_this_form_is_never_the_stable_one_eV": 2.38, "spin's_spread": {"r²SCAN": 0.032, "LAK": 0.032, "HSE06": 0.026}, "atom_with_the_most_spin_in_its_sphere": {"r²SCAN": "O 88", "LAK": "O 88", "HSE06": "O 88"}, "nuclei,_which_are_any_H_and_the_atoms_with_the_most_spin_or_contact_density": [{"nucleus": "¹H of atom 174", "neighbours_(and_how_many_O_each_metal_has)": "Zn at 1.75 Å (3 O), In at 2.20 Å (4 O); nearest O at 2.38 and 2.74 Å", "spin_in_s,_p_and_d": {"r²SCAN": "0.190 0.000 0.000", "LAK": "0.184 0.000 0.000", "HSE06": "0.212 0.000 0.000"}, "isotropic_coupling_MHz": {"HSE06": 804}, "principal_values_MHz": {"HSE06": [802, 804, 805]}}, {"nucleus": "¹⁷O of atom 88", "neighbours_(and_how_many_O_each_metal_has)": "Zn at 1.85 Å (3 O), Zn at 1.98 Å (4 O), In at 2.08 Å (4 O)", "from_the_defect_Å": 2.38, "in_the_perfect_film": "Zn at 1.86 Å (4 O), Zn at 1.98 Å (4 O), In at 2.04 Å (5 O)", "moved_from_there_Å": 0.42, "spin_in_s,_p_and_d": {"r²SCAN": "0.004 0.252 0.000", "LAK": "0.006 0.270 0.000", "HSE06": "0.005 0.288 0.000"}, "isotropic_coupling_MHz": {"HSE06": -17}, "principal_values_MHz": {"HSE06": [37, 39, -126]}}, {"nucleus": "⁶⁷Zn of atom 64", "neighbours": "O at 1.85, 1.86 and 1.94 Å; H at 1.75 Å; nearest metal In at 3.08 Å", "from_the_defect_Å": 1.75, "in_the_perfect_film": "O at 1.86, 1.99, 1.99 and 2.05 Å; nearest metal Zn at 2.77 Å", "moved_from_there_Å": 0.44, "spin_in_s,_p_and_d": {"r²SCAN": "-0.013 0.007 0.077", "LAK": "-0.014 0.004 0.082", "HSE06": "-0.015 0.008 0.070"}, "isotropic_coupling_MHz": {"HSE06": -69.0}, "principal_values_MHz": {"HSE06": [-53.9, -66.5, -86.7]}}, {"nucleus": "¹⁷O of atom 79", "neighbours_(and_how_many_O_each_metal_has)": "Zn at 1.86 Å (3 O), In at 2.07 Å (5 O), In at 2.13 Å (5 O)", "from_the_defect_Å": 2.74, "in_the_perfect_film": "Zn at 1.99 Å (4 O), In at 2.07 Å (4 O), In at 2.19 Å (6 O), In at 2.28 Å (6 O)", "moved_from_there_Å": 0.81, "spin_in_s,_p_and_d": {"r²SCAN": "0.001 0.047 0.000", "LAK": "0.001 0.047 0.000", "HSE06": "0.001 0.042 0.000"}, "isotropic_coupling_MHz": {"HSE06": -7.6}, "principal_values_MHz": {"HSE06": [0.7, 1.1, -24.5]}}, {"nucleus": "⁶⁷Zn of atom 66", "neighbours": "O at 1.93, 1.98, 1.98 and 2.11 Å; nearest metal Zn at 3.15 Å", "from_the_defect_Å": 4.17, "in_the_perfect_film": "O at 1.93, 1.98, 2.05 and 2.10 Å; nearest metal Zn at 2.77 Å", "moved_from_there_Å": 0.16, "spin_in_s,_p_and_d": {"r²SCAN": "-0.003 0.004 0.023", "LAK": "-0.003 0.004 0.024", "HSE06": "-0.002 0.005 0.015"}, "isotropic_coupling_MHz": {"HSE06": -11.5}, "principal_values_MHz": {"HSE06": [-5.6, -14.1, -14.7]}}, {"nucleus": "¹¹⁵In of atom 48", "neighbours": "O at 2.03, 2.04, 2.04 and 2.08 Å; H at 2.20 Å; nearest metal Zn at 3.08 Å", "from_the_defect_Å": 2.2, "in_the_perfect_film": "O at 2.04, 2.07, 2.07, 2.07 and 2.35 Å; nearest metal In at 3.17 Å", "moved_from_there_Å": 0.29, "spin_in_s,_p_and_d": {"r²SCAN": "-0.008 -0.009 0.006", "LAK": "-0.008 -0.010 0.006", "HSE06": "-0.010 -0.011 0.007"}, "isotropic_coupling_MHz": {"HSE06": -258}, "principal_values_MHz": {"HSE06": [-248, -257, -269]}}, {"nucleus": "¹¹⁵In of atom 16", "neighbours": "O at 2.03, 2.08, 2.10, 2.13 and 2.23 Å; nearest metal In at 3.26 Å", "from_the_defect_Å": 2.76, "in_the_perfect_film": "O at 2.00, 2.06, 2.11, 2.14 and 2.24 Å; nearest metal In at 3.25 Å", "moved_from_there_Å": 0.08, "spin_in_s,_p_and_d": {"r²SCAN": "-0.002 -0.002 0.001", "LAK": "-0.002 -0.002 0.001", "HSE06": "-0.002 -0.002 0.001"}, "isotropic_coupling_MHz": {"HSE06": -44.7}, "principal_values_MHz": {"HSE06": [-43.8, -45.2, -45.2]}}], "ESR_pattern's_standard_deviation_mT": {"whole": {"r²SCAN": 27.5, "LAK": 25.6, "HSE06": 30.7}, "without_the_nucleus_that_adds_most": {"r²SCAN": 14.4, "LAK": 13.9, "HSE06": 15.5}}, "run_times": ["r²SCAN single point with spin, and hyperfine couplings, in VASP (175 atoms): 1,366 s on 16 vCPUs (Intel Xeon).", "LAK single point with spin, and hyperfine couplings, in VASP (175 atoms): 2,553 s on 16 vCPUs (AMD EPYC).", "HSE06 single point with spin, and hyperfine couplings, in VASP (175 atoms): 2,408 s on 32 vCPUs (Intel Xeon)."]}